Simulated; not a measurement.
{"formula": "LaTiAsO2", "space_group": "Cmcm", "property": "Seebeck coefficient against doping and temperature", "of": {"carriers": "holes"}, "method": {"name": "Boltzmann equation at a constant relaxation time, on r²SCAN's bands with spin–orbit coupling", "program": "The DFT code and BoltzTraP2 26.3.1", "known_error": "In our tests on six undoped semimetals at 300 K, it had the wrong sign in four, and missed the measured coefficients by 9 to 177 μV/K. In later tests with the DFT code on ScAs and WSi₂, whose bands overlap by over 1 eV, it had the right signs, and missed their small coefficients by up to 7 μV/K. In our tests on 18 doped crystals with gaps under 1 eV in r²SCAN, it missed 76 measured coefficients by 24 μV/K in the median, and nine in ten by under 100."}, "notes": ["BoltzTraP2 interpolated the bands from 590 k-points that symmetry leaves distinct, and misses further points near the edges by about 1 meV.", "Each mass is that of one parabolic band with as many holes and the same conductivity or Seebeck coefficient. Those are of the holes alone, and count the undoped crystal's own among them.", "While one sign of carrier conducts, the coefficient depends on how the relaxation time changes with energy, and not on its length. The second set of values has scattering in proportion to the density of states, which in doped crystals missed measurements by more, nearly always falling short, and sometimes had the wrong sign. Among undoped semimetals it had the measured sign in CoSi, NbP, NbAs, TaAs and ScAs, but on r²SCAN's bands not in Fe₂VAl.", "Doping only moves the Fermi level in the static crystal's bands, which is crude at 10²¹ per cm³. Phonon drag and polarons are left out, and whether the crystal can be so doped or so heated isn't calculated."], "caution": "Some of these results are doubtful; see the notes after them.", "structure": {"cell": {"a": 3.796, "b": 11.726, "c": 7.131}, "sites": [["La", "4c", 0, 0.2733, 0.25], ["Ti", "4a", 0, 0, 0], ["As", "4c", 0, 0.5441, 0.25], ["O", "8f", 0, 0.1583, 0.5503]], "relaxed_in": "r²SCAN", "starting_structure": "a guess, made by putting other elements into another crystal's structure, and relaxing or resizing it with learned potentials"}, "values": {"net_doping_per_cm3": [1e+18, 1e+19, 1e+20, 1e+21], "seebeck_coefficient_microvolt_per_K": {"300 K": [-28, 1, 46, null], "600 K": [-23, -5, 67, null], "900 K": [-16, -7, 52, null]}, "seebeck_coefficient_with_scattering_by_density_of_states_microvolt_per_K": {"300 K": [30, 35, 11, null], "600 K": [44, 44, 26, null], "900 K": [47, 46, 34, null]}, "seebeck_coefficient_by_axis_microvolt_per_K": {"a": {"300 K": [-74, -38, 55, null], "600 K": [-84, -60, 73, null], "900 K": [-73, -62, 40, null]}, "b": {"300 K": [33, 43, 2, null], "600 K": [20, 26, 16, null], "900 K": [21, 25, 59, null]}, "c": {"300 K": [-11, 14, 44, null], "600 K": [5, 19, 66, null], "900 K": [14, 21, 58, null]}}, "conductivity_over_relaxation_time_1e18_per_ohm_m_s": {"300 K": [6.5, 6.4, 19, null], "600 K": [11, 11, 18, null], "900 K": [16, 16, 19, null]}, "conductivity_over_relaxation_time_by_axis_1e18_per_ohm_m_s": {"a": {"300 K": [5.5, 4.9, 15, null], "600 K": [10, 9.8, 15, null], "900 K": [17, 16, 18, null]}, "b": {"300 K": [0.28, 0.31, 0.6, null], "600 K": [0.39, 0.4, 0.54, null], "900 K": [0.48, 0.48, 0.55, null]}, "c": {"300 K": [14, 14, 40, null], "600 K": [22, 22, 38, null], "900 K": [31, 31, 40, null]}}, "undoped_seebeck_coefficient_microvolt_per_K": {"300 K": -31, "600 K": -24, "900 K": -17}, "undoped_seebeck_coefficient_with_scattering_by_density_of_states_microvolt_per_K": {"300 K": 30, "600 K": 44, "900 K": 47}, "undoped_seebeck_coefficient_by_axis_microvolt_per_K": {"a": {"300 K": -77, "600 K": -86, "900 K": -75}, "b": {"300 K": 32, "600 K": 20, "900 K": 21}, "c": {"300 K": -13, "600 K": 4, "900 K": 13}}, "undoped_conductivity_over_relaxation_time_1e18_per_ohm_m_s": {"300 K": 6.5, "600 K": 11, "900 K": 16}, "undoped_conductivity_over_relaxation_time_by_axis_1e18_per_ohm_m_s": {"a": {"300 K": 5.6, "600 K": 10, "900 K": 17}, "b": {"300 K": 0.27, "600 K": 0.39, "900 K": 0.48}, "c": {"300 K": 14, "600 K": 22, "900 K": 31}}, "undoped_carriers_of_each_sign_per_cm3": {"300 K": 1.3e+19, "600 K": 2.9e+19, "900 K": 5.7e+19}, "fermi_level_below_the_valence_band_top_eV": {"300 K": [0.06, 0.08, 0.23, null], "600 K": [0.09, 0.1, 0.22, null], "900 K": [0.12, 0.12, 0.21, null]}, "conductivity_mass_in_electron_masses": {"300 K": [0.11, 0.12, 0.15, null], "600 K": [0.14, 0.14, 0.17, null], "900 K": [0.17, 0.17, 0.19, null]}, "seebeck_mass_in_electron_masses": {"300 K": [0.26, 0.26, 0.34, null], "600 K": [0.29, 0.3, 0.31, null], "900 K": [0.3, 0.3, 0.3, null]}, "highest_power_factor_over_relaxation_time_1e10_W_per_m_K2_s": {"300 K": 4.3, "600 K": 8.2, "900 K": 8.3}, "doping_at_that_power_factor_per_cm3": {"300 K": 7e+19, "600 K": 1e+20, "900 K": 2e+20}, "seebeck_coefficient_at_that_power_factor_microvolt_per_K": {"300 K": 55, "600 K": 65, "900 K": 58}, "overlap_of_these_bands_eV": 0.09}, "ground_state": {"method": "r²SCAN", "program": "dft", "energy_above_hull_meV_per_atom": 0, "magnetic_order": "none"}, "notes_on_the_results": {"notes": ["The undoped crystal's own electrons and holes change the coefficient by 10 μV/K or more up to 10¹⁹ per cm³ at 300 K, up to 10²⁰ at 600 K and up to 10²⁰ at 900 K, and the second set's often at heavier doping and lower temperature too. Those values, of which some even have their sign reversed, hang on the overlap, and on giving electrons and holes the same relaxation time. r²SCAN can close a real gap. HSE06 gives these bands a gap of 0.04 eV.", "The bands have an overlap of 0.09 eV, against an overlap of 0.16 eV without spin–orbit coupling. A narrow gap or an overlap can change much with the method, and these results with it. r²SCAN puts empty f bands too low and filled ones too high, so these results would be unreliable if the narrow f bands of La lay near a band edge, which this calculation doesn't tell.", "Within 0.3 eV of their top, the valence bands have maxima at Γ (one valley).", "If the real crystal has a gap, even HSE06 may leave it too narrow or closed, since the structure was relaxed without one, which can move the bonds that set it.", "The undoped values hang on the overlap, and the coefficient above all on the assumption that electrons and holes have the same relaxation time. At 300, 600 and 900 K the two sets disagree even in its sign, so the bands alone don't settle it.", "A null Seebeck coefficient at one doping is where the Fermi level would lie over 0.5 eV beyond the overlap, which wasn't calculated.", "The values without an axis are for grains of all orientations side by side. It can conduct under 5% as well along b as it does at best, so the coefficient there is of little use, and a few carriers of the other sign can set it.", "The highest power factor is sought among the dopings of 10¹⁷ to 10²¹ per cm³ that give the coefficient the carriers' own sign, and leave the Fermi level within 0.5 eV of the overlap. At 300, 600 and 900 K its coefficient is under 100 μV/K in size, so the carriers' own conduction of heat would leave a poor thermoelectric.", "The remaining notes are on the crystal's structure and ground state.", "The ground state's bands, in r²SCAN, touch or overlap only slightly, and that functional can close a real gap."]}, "run_times": {"this_property": ["r²SCAN+SOC single point with band energies, 4 runs (10 atoms, 324 k-points): from 18 s (bands at 56 k-points) to 44 s (bands at 252 k-points) on 16 vCPUs (AMD EPYC), summing to 2.2 min.", "BoltzTraP2, band interpolation and Boltzmann transport (10 atoms, 5 bands, 590 irreducible k-points): 19 s on 4 vCPUs (Intel Xeon).", "BoltzTraP2, band interpolation and search for valleys (10 atoms, 5 bands, 590 irreducible k-points): 17 s on 4 vCPUs (Intel Xeon).", "Together these used 38 vCPU-minutes."]}}